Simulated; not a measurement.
{"formula": "FeAu", "space_group": "P4/mmm", "property": "phonon spectrum", "method": {"name": "harmonic phonons by finite displacements in r²SCAN", "program": "The DFT code for the forces and phonopy 4.13 for the interpolation, with our own scripts for the force constants and sums", "known_error": "In our tests on crystals that r²SCAN makes magnetic metals, the highest optical frequency at Γ, without any longitudinal shift, was typically 4% from the measured one and at worst 19% (12 crystals), but it gave a stable ferromagnet (hcp Co) a large imaginary mode in two programs."}, "notes": ["The force constants are from frozen waves at 10 distinct wavevectors, on a superlattice that is at least 11 Å across. The softest waves were calculated again with more k-points.", "The electrons are smeared by 0.15 eV, which weakens any anomaly that comes from the Fermi surface.", "The sums over the modes are given whether or not the crystal survives to each temperature, and leave out anharmonicity, thermal expansion, the electrons' part and the spins' part.", "The k-points can move a metal's low modes far: in our tests a denser mesh raised one by half in one metal, and made a large imaginary one real in another.", "An instability that the Fermi surface causes between the calculated wavevectors could be missed, as could a weak one to a uniform strain.", "The Debye temperature is that of a Debye spectrum with the same mean frequency, and can lie far from the usual one, which rests on the sound waves.", "The dispersion's lines are in the reciprocal axes of the conventional cell, and run from Γ up to the wave that doubles the primitive cell. A point with * is interpolated, which is least sure for the lowest branches, and can make a real mode imaginary.", "The values leave out spin–orbit coupling.", "The remaining notes are on the crystal's structure and ground state.", "r²SCAN puts the magnetic metals Cr, Fe and Co too low in energy beside many of their compounds, so one that has been made can seem unstable, most of all where that element is among its competing phases.", "r²SCAN can give a metal moments that are too large, or that the real one lacks, and can choose the wrong order."], "values": {"has_imaginary_modes": false, "highest_frequency_cm-1": 219, "optical_frequencies_at_gamma_cm-1": [136, 136, 204], "frequencies_at_zone_boundary_cm-1": {"R": [25, 62, 116, 133, 165, 219], "X": [56, 75, 146, 157, 165, 202], "Z": [61, 61, 108, 136, 136, 216], "M": [68, 123, 123, 186, 186, 189], "A": [75, 147, 147, 159, 159, 216]}, "dispersion_cm-1": {"(ζ, 0, 0)": {"ζ = 0": [0, 0, 0, 136, 136, 204], "ζ = 1/8*": [24, 35, 62, 138, 144, 204], "ζ = 1/4*": [43, 59, 114, 141, 156, 204], "ζ = 3/8*": [53, 72, 144, 151, 159, 203], "ζ = 1/2": [56, 75, 146, 157, 165, 202]}, "(ζ, ζ, 0)": {"ζ = 0": [0, 0, 0, 136, 136, 204], "ζ = 1/8*": [46, 47, 77, 143, 146, 204], "ζ = 1/4": [66, 86, 115, 161, 163, 201], "ζ = 3/8*": [69, 113, 121, 178, 179, 193], "ζ = 1/2": [68, 123, 123, 186, 186, 189]}, "(0, 0, ζ)": {"ζ = 0": [0, 0, 0, 136, 136, 204], "ζ = 1/8*": [23, 23, 41, 136, 136, 206], "ζ = 1/4*": [43, 43, 76, 135, 135, 210], "ζ = 3/8*": [56, 56, 100, 135, 135, 214], "ζ = 1/2": [61, 61, 108, 136, 136, 216]}}, "density_of_states": {"bin_width_cm-1": 20, "percent_of_modes": [0, 1, 8, 17, 6, 6, 15, 15, 14, 3, 15]}, "mean_frequency_cm-1": 130, "mean_frequency_by_element_cm-1": {"Fe": 162, "Au": 98}, "debye_temperature_of_the_mean_frequency_K": 249, "widest_gap_cm-1": 0, "zero_point_energy_meV_per_atom": 24.1, "vibrational_free_energy_meV_per_atom": {"50 K": 23, "100 K": 18, "200 K": -6, "298 K": -42, "600 K": -196, "1000 K": -459}, "vibrational_entropy_J_per_K_mol_atoms": {"50 K": 5.5, "100 K": 15.5, "200 K": 30.1, "298 K": 39.5, "600 K": 56.6, "1000 K": 69.3}, "isochoric_heat_capacity_J_per_K_mol_atoms": {"50 K": 10.0, "100 K": 18.5, "200 K": 23.0, "298 K": 24.0, "600 K": 24.7, "1000 K": 24.9}, "isochoric_specific_heat_at_298_K_J_per_g_K": 0.19, "mean_on_site_force_constant_N_per_m": {"Fe": 91, "Au": 133}, "rms_displacement_along_one_axis_at_298_K_Å": {"Fe": 0.089, "Au": 0.082}, "rms_displacement_along_one_axis_at_0_K_Å": {"Fe": 0.046, "Au": 0.033}, "rms_displacement_by_axis_at_298_K_Å": {"Fe": {"c": 0.072, "perpendicular to c": 0.096}, "Au": {"c": 0.095, "perpendicular to c": 0.076}}}, "structure": {"cell": {"a": 2.78, "c": 3.899}, "sites": [["Fe", "1a", 0, 0, 0], ["Au", "1d", 0.5, 0.5, 0.5]], "relaxed_in": "r²SCAN", "starting_structure": "a calculated one from the Materials Cloud three-dimensional crystals database, as copied in the data set Massive Atomic Diversity"}, "ground_state": {"method": "r²SCAN", "program": "dft", "energy_above_hull_meV_per_atom": 111, "magnetic_order": "ferromagnetic"}, "notes_on_the_results": {"notes": ["The zone's boundary is listed only where a wave doubles the cell. The softest mode there has 70% of its kinetic energy on Au and 30% on Fe. Fe moves furthest.", "The spectrum has no gap wider than 6 cm⁻¹.", "The forces are those of its calculated ferromagnetic order at 0 K."]}, "run_times": {"this_property": ["r²SCAN single point, 2 runs (2 atoms, spin-polarised): 25 s (6,912 k-points) and 74 s (16,384 k-points) on 4 vCPUs (Intel Xeon).", "r²SCAN single point, 18 runs (spin-polarised): from 43 s (2 atoms, 6,912 k-points) to 3.9 min (8 atoms, 1,728 k-points) on 16 vCPUs (Intel Xeon), summing to 34 min.", "phonopy, phonon spectrum and thermal properties from given force constants (2 atoms): 2 s on 4 vCPUs (Intel Xeon).", "phonopy, phonon density of states from given force constants (2 atoms): 1 s on 4 vCPUs (Intel Xeon).", "phonopy, phonon dispersion from given force constants (2 atoms): 1 s on 4 vCPUs (Intel Xeon).", "Together these used 9.1 vCPU-hours."]}}